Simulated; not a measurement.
{"material": "amorphous SiO₂/largely crystalline HfO₂ with an oxide layer of 75% Tm and 25% Po", "family": "dipole layers between amorphous silica and largely crystalline hafnia", "design": {"dopant": "Po", "codopant": "Tm", "share": 75}, "added_cations_1e14_per_cm2": {"Po": 1.81, "Tm": 5.44}, "method": "Learned potentials made this structure. NEP89 quenched the two films, and PET-MAD relaxed them, and then, with every mass set to 25 u, melted the middle of the stack at 5000 K, held it at 3200 K for 4.5 ps, cooled it to 1400 K in 9 ps and then to 100 K, and relaxed it. r²SCAN in our DFT code at 500 eV (PAW, Γ point, dipole correction) then relaxed it for up to 12 steps, towards 0.12 eV/Å. Atoms tagged 0 stayed where the potentials put them, and those tagged 2 moved as one body. The undoped stacks' and crystalline oxides' values were calculated beforehand in our DFT code, with the same PAW files. A threshold shift is the vacuum step of a blank, which is the same stack with a layer of HfO₂, less this stack's. The learned potential is poor for open 4f shells, so it melted Lu in place of Tm, and only the DFT relaxation tells the two apart. There Tm is trivalent, with its 4f electrons held in the core, so their levels are left out of the gap.", "check_against_measurements": "This method missed its check: for six elements, differences between mean shifts were 0.32 V off, where 0.25 was allowed and predicting no change gives 0.44. That supports a large change's direction, and not its size. The other quantities are unchecked. No measured shift was compared for Po. No measured shift was compared for Tm.", "limits": "There is no silicon channel, gate metal or fixed charge, and the layer was put at the interface by hand. The potentials have no explicit long-range electrostatics. PET-MAD's energies favour large dipoles more than r²SCAN's do, so it probably exaggerates differences between layers. The slab's free faces can set its gap. The melt's height is fixed by an assumed volume for each oxide, which the added thickness mostly repeats.", "note": "This is one small glass. Its step scatters from glass to glass by 0.6 to 1.2 V, depending on the layer, so only the mean of many is a prediction. A state's shares are as our DFT code divides it among the atoms, and another division would give other shares.", "caution": "Some of these results are doubtful; see the notes after them.", "zero_of_the_shifts": "The blank only adds HfO₂ to HfO₂, which should shift nothing, yet its vacuum step lies 0.26 ± 0.05 V from that of the stack with no layer, for an unknown cause. So the zero of these shifts is unsure by about that much, and those from the blank were mostly more negative than the measured ones.", "threshold_shift_of_all_cells_V": {"mean": -0.529, "standard_error": 0.073, "cells": 125, "mean_from_the_stack_with_no_layer": -0.262}, "r2SCAN": {"vacuum_step_hafnia_less_silica_eV": -0.478, "slab_gap_eV": 3.702, "highest_filled_state_shares": {"O": 0.95, "Si": 0.0, "Hf": 0.05, "Po": 0.0, "Tm": 0.0}, "lowest_empty_state_shares": {"O": 0.51, "Si": 0.04, "Hf": 0.02, "Po": 0.42, "Tm": 0.02}, "threshold_shift_V": -1.081, "largest_force_left_eV_per_angstrom": 0.079, "dopants": {"Po": {"effective_coordination_number": 3.58, "oxygen_bond_angstrom": 2.071, "share_of_its_oxygens_on_Si": 0.5, "share_of_its_oxygens_on_Hf": 0.38}, "Tm": {"effective_coordination_number": 5.39, "oxygen_bond_angstrom": 2.216, "share_of_its_oxygens_on_Si": 0.39, "share_of_its_oxygens_on_Hf": 0.65}}, "Si_O_Si_bridges": 40, "oxygens_on_one_Si": 16, "O_O_bonds": 0}, "structure_from_the_learned_potentials": {"cell_angstrom": [10.5, 10.5, 29.0], "elements": "O O Si O O O O Si Si O O Si O O O Si O O Si Si Si O O Si O O O Si O O Si Si O O O O O Si Si O O O Si Si O O Si O O Si O O O O O O O O O Si O Si Si O O O O Si Si O O Si O Hf O Hf O Hf Hf O O Hf Hf O O O O Hf O O O O O O O Hf O Hf O Hf O Hf O O Hf O O Hf O O O Hf O Hf O O O O O Hf O O O Hf O O O O Hf Hf O Hf Hf Hf O O O Hf O O O O O Hf Po O O O Tm O O O Po Tm O Tm Tm O O O O Tm Tm O O", "tags": "011101000101001110010010000011001100010010101110111010100001101011110111112211121121222211222112111112122111222222221111121112121221121222211222111111111111111111111", "positions_angstrom": [[2.293, 9.936, 7.152], [7.417, 0.221, 10.387], [4.64, 5.436, 11.712], [3.937, 4.124, 10.984], [10.026, 10.475, 7.358], [10.43, 2.517, 18.094], [7.614, 9.796, 6.049], [3.198, 8.731, 6.558], [0.568, 2.601, 8.626], [4.805, 7.551, 14.709], [9.346, 1.275, 5.261], [4.087, 0.143, 11.899], [1.461, 1.271, 8.633], [9.196, 4.045, 5.392], [6.039, 5.272, 12.539], [6.432, 6.466, 9.688], [2.123, 6.674, 14.838], [6.15, 9.936, 8.204], [1.002, 10.329, 8.052], [7.582, 5.502, 12.029], [3.392, 6.002, 7.434], [3.493, 7.612, 7.711], [9.615, 6.426, 16.308], [0.441, 7.893, 5.758], [5.853, 1.203, 6.243], [0.282, 7.858, 7.399], [1.754, 5.787, 7.501], [6.083, 5.442, 6.7], [8.245, 6.975, 12.349], [3.306, 1.305, 12.723], [0.398, 6.431, 8.21], [9.341, 2.633, 6.181], [6.954, 7.991, 9.909], [5.24, 10.039, 12.856], [2.081, 8.043, 5.486], [0.166, 2.857, 7.084], [4.703, 9.292, 6.076], [2.917, 4.523, 9.758], [6.062, 10.117, 6.588], [10.09, 9.16, 5.177], [7.73, 2.117, 17.48], [6.029, 2.026, 8.704], [2.583, 1.278, 14.199], [9.2, 10.286, 5.952], [1.049, 9.324, 9.347], [1.604, 3.683, 9.296], [1.373, 9.466, 10.921], [9.614, 5.577, 7.614], [9.027, 1.793, 12.298], [4.566, 0.771, 16.564], [9.927, 2.257, 9.754], [6.267, 6.156, 8.143], [2.034, 2.69, 14.73], [4.55, 5.86, 6.233], [2.914, 9.682, 11.294], [10.116, 6.56, 5.246], [7.469, 5.895, 5.927], [5.995, 3.833, 6.704], [8.076, 2.392, 7.161], [6.12, 0.543, 9.438], [3.613, 6.159, 12.725], [9.087, 5.544, 6.037], [10.282, 1.7, 11.265], [3.85, 4.76, 8.404], [0.959, 8.034, 11.641], [2.317, 5.935, 10.365], [5.017, 6.415, 10.463], [0.972, 6.446, 11.119], [6.465, 2.39, 7.186], [7.47, 5.42, 10.394], [0.019, 6.541, 9.772], [3.651, 6.495, 14.312], [5.633, 2.244, 19.457], [6.382, 8.884, 18.171], [4.595, 0.659, 21.814], [8.087, 1.921, 23.393], [6.243, 2.597, 13.587], [1.122, 5.77, 19.494], [9.137, 0.905, 18.115], [6.333, 3.072, 23.822], [4.893, 4.994, 17.946], [7.02, 2.502, 15.313], [9.833, 4.506, 22.29], [8.375, 9.404, 18.207], [4.594, 5.909, 21.808], [9.84, 0.63, 23.767], [1.084, 0.664, 21.809], [4.589, 7.168, 23.39], [5.685, 10.083, 16.542], [1.139, 8.472, 17.605], [9.842, 8.322, 23.82], [8.09, 8.637, 22.007], [4.592, 8.636, 22.001], [2.906, 9.804, 20.179], [10.093, 0.033, 16.596], [4.588, 1.921, 23.393], [9.97, 0.714, 19.893], [4.509, 6.042, 19.612], [7.455, 0.507, 14.745], [6.358, 3.546, 18.255], [3.698, 0.651, 15.222], [1.084, 1.921, 23.392], [8.134, 4.607, 18.416], [1.084, 3.388, 22.0], [1.086, 7.172, 23.387], [2.544, 2.035, 19.755], [10.208, 4.359, 20.209], [10.123, 3.555, 13.386], [6.344, 0.63, 23.764], [4.587, 3.383, 21.998], [2.836, 5.879, 23.752], [9.84, 9.758, 22.293], [8.083, 5.914, 21.81], [2.835, 4.502, 22.288], [8.084, 3.387, 22.002], [1.078, 5.912, 21.807], [7.907, 9.49, 12.831], [2.892, 4.782, 20.161], [4.536, 7.748, 17.973], [9.742, 8.194, 17.17], [6.617, 7.18, 19.308], [2.837, 8.319, 23.818], [7.035, 7.854, 16.358], [4.237, 0.958, 19.793], [6.262, 4.782, 20.164], [6.338, 5.879, 23.766], [9.814, 6.934, 19.095], [6.337, 8.32, 23.823], [2.849, 8.812, 18.477], [6.343, 9.754, 22.296], [8.095, 0.663, 21.811], [0.669, 2.314, 19.984], [8.12, 6.008, 19.744], [6.336, 4.506, 22.292], [0.448, 5.615, 12.381], [9.835, 3.073, 23.82], [2.837, 0.63, 23.76], [8.089, 7.169, 23.394], [2.836, 3.07, 23.818], [9.135, 2.7, 15.029], [5.801, 9.94, 19.75], [1.089, 8.638, 21.996], [9.834, 5.88, 23.762], [2.84, 9.754, 22.293], [8.456, 8.71, 11.073], [0.802, 2.704, 12.002], [7.012, 4.38, 16.141], [2.661, 7.146, 19.584], [9.536, 4.235, 16.812], [1.397, 0.151, 14.153], [4.111, 5.184, 15.19], [5.264, 2.242, 16.624], [9.831, 0.131, 14.582], [6.981, 1.006, 12.516], [3.675, 0.284, 17.853], [2.218, 4.478, 15.864], [6.318, 9.108, 14.677], [9.801, 8.609, 15.006], [1.186, 4.944, 17.695], [4.913, 0.669, 10.558], [0.304, 0.128, 11.365], [5.765, 6.122, 16.276], [0.08, 6.722, 14.313], [8.512, 4.464, 12.783], [0.289, 4.668, 14.923]]}, "structure_after_r2SCAN": {"cell_angstrom": [10.5, 10.5, 29.0], "elements": "O O Si O O O O Si Si O O Si O O O Si O O Si Si Si O O Si O O O Si O O Si Si O O O O O Si Si O O O Si Si O O Si O O Si O O O O O O O O O Si O Si Si O O O O Si Si O O Si O Hf O Hf O Hf Hf O O Hf Hf O O O O Hf O O O O O O O Hf O Hf O Hf O Hf O O Hf O O Hf O O O Hf O Hf O O O O O Hf O O O Hf O O O O Hf Hf O Hf Hf Hf O O O Hf O O O O O Hf Po O O O Tm O O O Po Tm O Tm Tm O O O O Tm Tm O O", "tags": "011101000101001110010010000011001100010010101110111010100001101011110111112211121121222211222112111112122111222222221111121112121221121222211222111111111111111111111", "positions_angstrom": [[2.293, 9.936, 7.152], [7.36, 0.268, 10.356], [4.625, 5.617, 11.688], [3.937, 4.255, 11.021], [10.026, 10.475, 7.358], [10.245, 2.834, 17.916], [7.614, 9.796, 6.049], [3.198, 8.731, 6.558], [0.568, 2.601, 8.626], [4.695, 7.843, 14.569], [9.346, 1.275, 5.261], [3.98, 0.267, 11.808], [1.461, 1.271, 8.633], [9.196, 4.045, 5.392], [6.022, 5.555, 12.547], [6.446, 6.528, 9.674], [1.997, 7.035, 14.642], [6.15, 9.936, 8.204], [1.002, 10.329, 8.052], [7.591, 5.637, 12.056], [3.392, 6.002, 7.434], [3.493, 7.612, 7.711], [9.44, 6.708, 16.098], [0.441, 7.893, 5.758], [5.853, 1.203, 6.243], [0.282, 7.858, 7.399], [1.754, 5.787, 7.501], [6.083, 5.442, 6.7], [8.336, 7.093, 12.336], [3.174, 1.489, 12.502], [0.398, 6.431, 8.21], [9.341, 2.633, 6.181], [6.999, 8.039, 9.871], [5.141, 10.26, 12.79], [2.081, 8.043, 5.486], [0.166, 2.857, 7.084], [4.703, 9.292, 6.076], [2.911, 4.557, 9.769], [6.062, 10.117, 6.588], [10.09, 9.16, 5.177], [7.544, 2.438, 17.28], [6.029, 2.026, 8.704], [2.44, 1.532, 13.974], [9.2, 10.286, 5.952], [1.025, 9.332, 9.346], [1.615, 3.684, 9.3], [1.304, 9.515, 10.925], [9.614, 5.577, 7.614], [8.951, 1.882, 12.213], [4.434, 1.085, 16.345], [9.886, 2.276, 9.698], [6.267, 6.156, 8.143], [1.867, 2.975, 14.451], [4.55, 5.86, 6.233], [2.835, 9.719, 11.317], [10.116, 6.56, 5.246], [7.469, 5.895, 5.927], [5.995, 3.833, 6.704], [8.076, 2.392, 7.161], [6.07, 0.547, 9.409], [3.552, 6.415, 12.59], [9.087, 5.544, 6.037], [10.221, 1.77, 11.229], [3.85, 4.76, 8.404], [0.875, 8.075, 11.626], [2.286, 5.996, 10.289], [5.001, 6.52, 10.389], [0.953, 6.492, 11.075], [6.465, 2.39, 7.186], [7.458, 5.492, 10.426], [-0.023, 6.573, 9.754], [3.519, 6.805, 14.169], [5.447, 2.559, 19.24], [6.197, 9.242, 18.044], [4.356, 1.086, 21.572], [7.848, 2.348, 23.151], [6.156, 2.861, 13.381], [0.895, 6.19, 19.276], [8.941, 1.224, 17.94], [6.094, 3.499, 23.58], [4.653, 5.293, 17.723], [6.936, 2.831, 15.118], [9.594, 4.933, 22.049], [8.171, 9.756, 18.056], [4.355, 6.335, 21.567], [9.601, 1.057, 23.525], [0.845, 1.091, 21.568], [4.35, 7.595, 23.148], [5.556, 10.407, 16.367], [0.912, 8.754, 17.4], [9.604, 8.748, 23.578], [7.851, 9.064, 21.765], [4.353, 9.062, 21.76], [2.676, 10.179, 19.919], [9.916, 0.326, 16.451], [4.349, 2.348, 23.151], [9.763, 1.05, 19.715], [4.275, 6.386, 19.379], [7.366, 0.805, 14.574], [6.148, 3.86, 18.04], [3.581, 0.973, 14.996], [0.846, 2.348, 23.15], [7.899, 4.942, 18.162], [0.845, 3.815, 21.758], [0.847, 7.598, 23.145], [2.329, 2.416, 19.491], [9.938, 4.796, 19.968], [10.218, 3.742, 13.351], [6.105, 1.057, 23.523], [4.348, 3.809, 21.756], [2.598, 6.306, 23.51], [9.601, 10.185, 22.052], [7.844, 6.341, 21.568], [2.597, 4.928, 22.046], [7.846, 3.814, 21.76], [0.84, 6.339, 21.565], [7.744, 9.614, 12.763], [2.653, 5.162, 19.93], [4.345, 8.089, 17.763], [9.483, 8.48, 16.977], [6.421, 7.504, 19.072], [2.598, 8.746, 23.576], [6.975, 8.167, 16.237], [4.01, 1.317, 19.556], [6.035, 5.133, 19.925], [6.099, 6.306, 23.524], [9.561, 7.291, 18.841], [6.098, 8.747, 23.582], [2.629, 9.153, 18.232], [6.104, 10.181, 22.054], [7.856, 1.09, 21.57], [0.467, 2.662, 19.804], [7.912, 6.31, 19.515], [6.097, 4.932, 22.051], [0.451, 5.639, 12.32], [9.596, 3.499, 23.578], [2.598, 1.056, 23.518], [7.85, 7.595, 23.152], [2.597, 3.497, 23.576], [9.092, 2.936, 14.927], [5.608, 10.296, 19.596], [0.85, 9.065, 21.754], [9.595, 6.307, 23.52], [2.601, 10.181, 22.051], [8.398, 8.832, 11.078], [0.761, 2.773, 11.917], [6.838, 4.692, 15.896], [2.454, 7.522, 19.364], [9.417, 4.541, 16.666], [1.254, 0.424, 14.029], [3.972, 5.491, 15.036], [5.11, 2.566, 16.392], [9.694, 0.405, 14.452], [6.879, 1.206, 12.405], [3.501, 0.626, 17.611], [2.16, 4.692, 15.788], [6.249, 9.372, 14.56], [9.663, 8.896, 14.812], [1.013, 5.279, 17.526], [4.794, 0.669, 10.426], [0.219, 0.178, 11.328], [5.631, 6.455, 16.141], [-0.078, 6.97, 14.159], [8.507, 4.597, 12.817], [0.255, 4.941, 14.859]]}, "notes_on_the_results": {"known_limit": "Where our DFT code holds a lanthanide's 4f shell in the core, it uses pslibrary's PAW files with an added f projector. That projector was set by agreement with VASP, so a repeat in VASP isn't wholly independent. "}, "run_times": ["melt and quench of 2 cells with the learned potential PET-MAD, 64 runs (165 atoms): 2,279 to 7,648 s each on 4 vCPUs (AMD EPYC, Intel Xeon).", "r²SCAN relaxation in our DFT code, 127 runs (165 atoms): 363 to 1,879 s each on 16 vCPUs (AMD EPYC, Intel Xeon).", "HSE06 single point in our DFT code, 4 runs (165 atoms): 775 to 1,304 s each on 16 vCPUs (AMD EPYC, Intel Xeon)."]}